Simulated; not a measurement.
{"formula": "PdTi4S8", "space_group": "F-43m", "property": "orbital make-up of the electronic states", "method": {"name": "r²SCAN, with Löwdin's projections of the states", "program": "our DFT code", "known_error": "In our tests on 61 crystals, our DFT code and VASP agreed within 0.05 eV on a centre and 1 point on a share nine times in ten, but another choice of orbitals often changes a share by 10 to 60% of itself, and typically moves a centre by 0.1 eV, or by 0.3 for an early metal's d and 0.7 for a metal's p."}, "notes": ["Our DFT code projects the states on free atoms' orbitals, made orthogonal by Löwdin's method, and our own script averages over energy, so counts and shares are approximate.", "A shell's centre is the mean energy of the middle 80% of its filled states, over all its element's atoms, and its marks are the means around their 10% and 90% points. Its count includes its share of the bonds, so a formally empty shell has one too.", "Energies are from the Fermi level, and states are counted down to −12 eV, or −17 for Ti 3d and S 3p. A shell may have gaps between its marks, so its centre is a mean and needn't be a level. Weight in a distant band can pull a mark far out, and the centre too.", "Densities of states are of both spins, and are converged to about 5%, except beside narrow peaks and in dips. Those at the Fermi level are averaged over about 0.1 eV, so beside a steep edge they take in its tail.", "The rest of the states lies in shells that aren't named, such as most elements' outer s, or in no orbital, as between the atoms. Most metals' empty p shells aren't projected on, so their neighbours' counts and shares take in part of that weight."], "caution": "The crystal's structure or ground state is in some doubt; see the notes after the results.", "structure": {"cell": {"a": 10.016}, "sites": [["Pd", "4a", 0, 0, 0], ["Ti", "16e", 0.3771, 0.3771, 0.3771], ["S", "16e", 0.1333, 0.1333, 0.1333], ["S", "16e", 0.6198, 0.6198, 0.6198]], "relaxed_in": "r²SCAN", "starting_structure": "a calculated one from the Alexandria database"}, "values": {"filled_shells": {"Pd 4d": {"electrons_per_atom": 9.0, "centre_eV": -2.53, "lower_mark_eV": -5.1, "upper_mark_eV": -0.5}, "Ti 3d": {"electrons_per_atom": 2.6, "centre_eV": -3.35, "lower_mark_eV": null, "upper_mark_eV": -0.8}, "S 3p": {"electrons_per_atom": 4.6, "centre_eV": -3.57, "lower_mark_eV": -5.4, "upper_mark_eV": -1.6}}, "states_at_the_fermi_level_per_eV_per_atom": 0.16, "mean_states_per_eV_per_atom_in_ranges_from_the_fermi_level": {"−1.5 to 0 eV": 0.45, "−0.3 to 0 eV": 0.34, "0 to 0.3 eV": 0.27, "0 to 1.5 eV": 0.91}, "shares_at_the_fermi_level_percent": {"Ti 3d": 55, "S 3p": 25, "Pd 4d": 15, "the rest": 4}, "states_at_the_fermi_level_per_eV_per_atom_of_its_element": {"Pd 4d": 0.31, "Ti 3d": 0.28, "S 3p": 0.065}}, "ground_state": {"method": "r²SCAN", "program": "our DFT code", "energy_above_hull_meV_per_atom": 39, "magnetic_order": "none"}, "notes_on_the_results": {"notes": ["Part of Ti 3d lies far down, among the s bands, which pull its lower mark down to −8.1 eV, so that isn't given as a value.", "Within 1.5 eV of the Fermi level the density of states, per eV and atom and averaged over about 0.1 eV, is highest (2.27) at +1.35 eV. Within 1.5 eV of the Fermi level it is lowest (0.11) at −0.90 eV.", "The remaining notes are on the crystal's structure and ground state.", "The crystal lies 39 meV per atom above another structure of this formula, one built by analogy with a form of NiTi₄S₈, in space group C2/m.", "The ground state's bands, in r²SCAN, touch or overlap only slightly, and that functional can close a real gap."]}, "run_times": {"this_property": ["Our DFT code, r²SCAN single point with density of states (13 atoms, 6×6×6 k-mesh, 12×12×12 k-mesh for the density of states): 19 s on 16 vCPUs (AMD EPYC)."]}}